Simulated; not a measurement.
{"formula": "Y4AsP2S", "space_group": "P2/m", "property": "phonon-limited electrical resistivity", "method": {"name": "Harmonic phonons and their coupling to the electrons by linear response in r²SCAN, without spin–orbit coupling, and then the Boltzmann equation, whose result our own script scales to the converged plasma energy", "program": "dft", "known_error": "In our tests it gave 0.35 to 1.6 times the measured resistivities of 37 compounds, and typically 0.85 times."}, "notes": ["As and P are ordered here on sites with like surroundings, over which a real sample may mix them at random. The resistivity is the ordered model's. Scattering by disorder is left out, and can far outweigh the phonons', so the disordered alloy's may be many times higher.", "The mesh of phonons stands for a supercell 11 Å wide. The electrons' smearing of 0.4 eV, with which the phonons were calculated, can hide a weak charge-density wave. For the sums over the Fermi surface, the phonons and their coupling were interpolated onto a much denser mesh.", "The resistivity that is given without an axis is the inverse of the conductivity's mean over directions, the mean free path is a mean too, and the plasma energy a root mean square.", "In our tests on 20 superconductors, λ in r²SCAN was typically 1.5 times the value inferred from experiment."], "caution": "Some of these results are doubtful; see the notes after them.", "structure": {"cell": {"a": 6.948, "b": 4.02, "c": 6.964, "beta": 109.42}, "sites": [["Y", "2m", 0.2465, 0, 0.7419], ["Y", "2n", 0.2519, 0.5, 0.2568], ["As", "1a", 0, 0, 0], ["P", "1f", 0, 0.5, 0.5], ["P", "1g", 0.5, 0, 0.5], ["S", "1e", 0.5, 0.5, 0]], "relaxed_in": "r²SCAN", "starting_structure": "a calculated one from the Alexandria database"}, "values": {"resistivity_300K_microohm_cm": 16, "principal_resistivity_300K_microohm_cm": [16, 16, 16], "directions_of_principal_resistivity": ["at 12° to a", "along b", "at 32° to c"], "resistivity_rise_300K_percent_per_K": 0.38, "resistivity_77K_microohm_cm": 1.9, "resistivity_of_8nm_wire_along_best_of_three_axes_300K_microohm_cm": 48, "current_weighted_mean_free_path_300K_nm": 16, "drude_lifetime_300K_fs": 19, "electronic_thermal_conductivity_by_wiedemann_franz_300K_W_per_m_K": 45, "plasma_energy_eV": 4.0, "principal_plasma_energy_eV": [3.9, 4.0, 4.0], "directions_of_principal_plasma_energy": ["at 28° to c", "along b", "at 8° to a"], "root_mean_square_fermi_speed_1e6_m_per_s": 0.82, "states_of_both_spins_at_fermi_level_per_eV_per_atom": 0.21, "electron_phonon_coupling_lambda": 0.19, "transport_electron_phonon_coupling": 0.23, "phonon_energy_below_which_half_of_the_transport_coupling_lies_meV": 22, "phonon_energy_below_which_half_of_the_resistivity_at_77K_lies_meV": 17}, "ground_state": {"method": "r²SCAN", "program": "dft", "energy_above_hull_meV_per_atom": 6, "magnetic_order": "none"}, "notes_on_the_results": {"notes": ["In μΩ cm, the resistivity is 1207 times the transport coupling, λ_tr, over the square of the plasma energy in eV, times 0.93 for how fully 300 K excites the phonons, and times 0.98 for the rest: the current favours the states that scatter least, and the bands change within kT of the Fermi level. The rise with temperature and the value at 77 K are by Ziman's formula, which at 77 K lay 10 to 80% above the full Boltzmann equation in our tests.", "The wire is a square one along b, the best of three directions at right angles, whose walls scatter every electron diffusely. Wires in other directions may differ: in our two tests on cubic metals, they gave up to 7% more in NiAl, and about twice as much in ReO₃.", "The mean free path isn't scaled to the converged plasma energy, and its convergence with the mesh for the Fermi surface wasn't checked. With an eighth of the points on the mesh for the Fermi surface, the resistivity comes out 2% lower, and changes by up to 2% along single directions, and the wire's differs by under 1%. The full mesh's density of states is within 3% of the converged one. The phonons' own mesh wasn't refined. The phonons were calculated directly at none of the wavevectors that would double the primitive cell, so an instability there could be missed."]}, "run_times": {"this_property": ["r²SCAN single point (8 atoms, 54 k-points): 8 s on 4 vCPUs (Intel Xeon).", "r²SCAN single point (8 atoms, 432 k-points): 17 s on 16 vCPUs (Intel Xeon).", "r²SCAN relaxation (8 atoms, 224 k-points, 2 steps): 9 s on 16 vCPUs (Intel Xeon).", "r²SCAN DFPT electron–phonon coupling with its ground state, Boltzmann resistivity and Eliashberg equations (8 atoms, 243 k-points, 9-point q-mesh, 4,608-point fine k- and q-mesh): 20 min on 60 vCPUs (Intel Xeon).", "Together these used 20 vCPU-hours."]}}